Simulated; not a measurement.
{"formula": "PrNi2B2C", "space_group": "I4/mmm", "property": "plasma frequency and Fermi velocity", "method": {"name": "r²SCAN", "program": "Our DFT code and BoltzTraP2 26.3.1", "known_error": "In our tests on 28 metals, its plasma frequencies missed the measured ones by 13% in the median and were mostly too high, most of all in the magnets Fe and FeSn, at 1.7 and 2.6 times the measured."}, "notes": ["BoltzTraP2 interpolated the bands from 712 irreducible k-points. The sums over the Fermi surface are at 300 K, without spin–orbit coupling. The plasma frequency is Drude's, unscreened. All electrons are taken to have one mean free path λ, which isn't calculated. Correlations that make electrons heavier are left out.", "The remaining notes are on the crystal's structure and ground state.", "Pr is calculated as trivalent, with its 4f electrons held in the core, so their moment and levels are left out. Its PAW file is pslibrary's, regenerated with an added f projector that was set by agreement with VASP."], "values": {"plasma_frequency_eV": 4.57, "rms_fermi_velocity_1e5_m_per_s": 5.08, "resistivity_times_mean_free_path_1e-16_ohm_m2": 12.4, "lowest_plasma_frequency_eV": 3.9, "highest_plasma_frequency_eV": 4.87, "resistivity_times_mean_free_path_along_best_axis_1e-16_ohm_m2": 10.6, "resistivity_times_mean_free_path_along_worst_axis_1e-16_ohm_m2": 19.2}, "structure": {"cell": {"a": 3.717, "c": 9.913}, "sites": [["Pr", "2a", 0, 0, 0], ["Ni", "4d", 0, 0.5, 0.25], ["B", "4e", 0, 0, 0.3491], ["C", "2b", 0, 0, 0.5]], "relaxed_in": "r²SCAN", "starting_structure": "a calculated one from the Materials Project"}, "ground_state": {"method": "r²SCAN", "program": "our DFT code", "energy_above_hull_meV_per_atom": 0, "magnetic_order_without_4f_moments": "none"}, "notes_on_the_results": {"notes": ["The plasma frequency is 4.87 eV in the ab plane and 3.90 along c, with a root mean square of 4.57.", "The resistivity times λ is 10.6 × 10⁻¹⁶ Ω m² in the ab plane and 19.2 along c, with a harmonic mean of 12.4."]}, "run_times": {"this_property": ["Our DFT code, r²SCAN single point with band energies, 4 runs (6 atoms, 800 k-points): from 9 s (bands at 108 k-points) to 16 s (bands at 320 k-points) on 4 vCPUs (AMD EPYC), summing to 49 s.", "Our DFT code, r²SCAN single point with band energies (6 atoms, 800 k-points, bands at 712 k-points): 14 s on 16 vCPUs (AMD EPYC).", "BoltzTraP2, band interpolation and Boltzmann transport, 3 runs (6 atoms, 3 bands): from 7 s (108 irreducible k-points) to 13 s (712 irreducible k-points) on 4 vCPUs (Intel Xeon), summing to 32 s.", "Together these used 9.1 vCPU-minutes."]}}